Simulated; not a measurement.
{"step": "Al(C2H5)3* → Al(C2H5)2* + C2H5*", "covered_by": "Cl*, 4 in the cell, or 4.4 a nm²", "face": "CoAl(110)", "about": "Part of a network of reactions for the thermal atomic layer deposition of CoAl on itself. The slab was cut from the crystal at rev-vdW-DF2's lattice (a = 2.839 Å), and is 6.2 Å thick, with its lowest 50% of atoms held and Al and Co outermost. It's the face that NiAl and RhAl have lowest in rev-vdW-DF2, and its surface energy is 5% above that of CoAl's own lowest, (210), at the middle of the film's range of chemical potentials. In rev-vdW-DF2's tests of this slab with Cl, CO and an adatom, a finer k-mesh than the energies' moved an energy of adsorption by up to 0.02 eV (0.8%), a wider cell (where the site was the same) by 0.006 eV (0.3%), and more held layers by 0.04 eV (1.9%), where the percentages are of those energies' mean size. The clean slab has no moment in rev-vdW-DF2, but r²SCAN+rVV10 has a magnetic state that is 41 meV an atom lower, which isn't used.", "method": "Plane-wave PAW DFT in our DFT code. rev-vdW-DF2 made the structures and vibrations, from starts that learned potentials proposed, and r²SCAN+rVV10, optB88-vdW and RPBE are single points on those structures. optB88-vdW is close kin to rev-vdW-DF2, so their agreement shows little. RPBE has no dispersion, so it binds large fragments too weakly, to the slab and to each other. A star marks what is adsorbed. Energies are electronic, with no zero-point energy unless they say so. PET-MAD ran with D3 dispersion. The slab is Al32Co32, with its lowest 32 atoms held, in a cell of 0.91 nm² by 25 Å, with a dipole correction. Its k-mesh is 2×2 shifted for structures and 3×3 shifted for energies, which are extrapolated from a Gaussian smearing of 0.2 eV. Each energy had a search for lower electronic states. rev-vdW-DF2's also tested for a magnet, and the other methods have spin only where it found one. In a bond or a structure the slab's atoms are marked (s) and the layer's (l), and z is from the slab's highest atom under the layer alone. Atoms count as bonded within 1.22 times the sum of their covalent radii plus 0.1 Å, and hollows of different stacking aren't told apart. Wavenumbers are with the slab held still, so by the reduced mass the stretch of a bond to one of its atoms is too low, by up to about half where that atom is much the lighter. The layer is held still too, so the stretch of a heavy atom's bond to one of its light atoms can be several times too low. The layer's copies are spectators, and whatever the equation names is added to them. Every structure has that same count, which stay whole on the slab but are arranged anew, and its energy is taken against the layer alone, as its own search arranged it, which needn't be the lowest way. What is added can squeeze the spectators into the rest of a small cell, which can cost more than on a wide face at this coverage. Only a metal atom that is added, bare or in a complex, may bond to spectators, and not if one of its ligands is their like. Any other bond to one counts as another species, and so as another step. Whether such a layer would form, or last at a process's temperature, isn't tested here. Each reactant and product is at its lowest found, in a cell of its own with the whole layer. But Al(C2H5)3* was sought by landing the free molecule, so a lower form may lie behind a barrier. A path may pass through such a form, and the values still count from the given one.", "the_layer_alone_in_rev-vdW-DF2": {"copies_by_their_bonds": {"Cl to 1 Al and 2 Co": 4}}, "search": "The learned potential PET-MAD began 18 scans and 40 guesses with the bonds half made, tried tops in 64 further arrangements of the spectators, and refined the lowest. DFT tried 3 of its lowest paths, and a lower one may exist. Moves between sites, of the spectators too, are taken to be faster than the step.", "known_errors": ["Against 15 barriers of small molecules on Ru, Rh, Ir and NiAl, derived from measurements (three are those of functionals that match molecular beams, one of them RPBE), the mean absolute error was 0.41 eV (46% of the mean size) in rev-vdW-DF2, 0.50 (55%) in r²SCAN+rVV10, 0.35 (39%) in optB88-vdW and 0.16 (18%) in RPBE. On average rev-vdW-DF2 put the 7 from the gas 0.56 eV (77%) too low, the 5 splittings on the surface 0.29 eV (31%) too low and the 3 recombinations 0.28 eV (22%) too high. In rev-vdW-DF2, 29 differences between them of over 0.2 eV (0.87 on average) were 58% off, and 86% had the right sign. So rev-vdW-DF2 missed our pass mark (0.2 eV and 25%, with differences under 50% off and 85% right in sign). RPBE met it. Trends between faces are barely tested. No measured case had a halogen, a precursor or a large ligand, or was on Mo or a silicide.", "In all 26 whole reactions that were checked against tabulated enthalpies (of metal halides, carbonyls and RuO₄), all four methods put the way from the gaseous precursor to the film too far uphill, by a mean 1.6 to 1.9 eV a molecule (47% to 57% of the mean size). Their spread doesn't show this error, and how it's shared among the steps is unknown.", "That check is of clean faces. Among spectators only two values were checked, water's binding among O on Ru and CO's barrier to burning among O on Rh (with 0.44 of a layer, against the measured 0.5), and the mean absolute error was 0.18 eV (20% of the mean size) in rev-vdW-DF2, 0.33 (37%) in r²SCAN+rVV10, 0.18 (21%) in optB88-vdW and 0.27 (30%) in RPBE. These are too few for a pass.", "A lower arrangement may exist. A fragment that is no step's reactant has seldom had such a start.", "Of 161 random states and tops on covered faces, a search twice as long from another seed found one lower by over 0.1 eV for 29 (18%), by 1.12 eV at most, and only a higher one for 25. It found one for 1 of the 2 that had none.", "In 14 random cases with no spin in the narrower cells, VASP's r²SCAN+rVV10 gave the saddles' heights over their two ends within 0.008 eV of this program's on average (1.0% of their mean size), and 0.04 eV at worst."], "outcome": "The top is a saddle that was converged on DFT's forces, with a negative curvature along its mode. DFT relaxations from its two sides gave the structures before and after it. Those could stop at 0.05 eV/Å, so either may be a shelf and no true minimum.", "top_above_the_reactants_eV": {"covered": {"rev-vdW-DF2": 0.21, "r²SCAN+rVV10": 0.21, "optB88-vdW": 0.23, "RPBE": 0.24, "range": "0.03 eV, 13% of their mean size (0.02 eV without RPBE)"}}, "top_above_the_free_molecule_eV": {"covered": {"rev-vdW-DF2": -0.77, "r²SCAN+rVV10": -0.76, "optB88-vdW": -0.84, "RPBE": 1.14, "range": "1.98 eV, 226% of their mean size (0.08 eV without RPBE)", "signs": "differ, but only by RPBE's"}}, "entrance": "PET-MAD pressed the molecule through the layer onto the slab and lifted it off in several ways, and DFT relaxed only the highest point of the lowest one or two, with the height of its centre held and springs that keep its bonds from stretching far, which can raise it. A point whose layer then moved by over 0.8 Å is passed over, so the easiest way in may be lower. It lay 3.3 Å from the slab, and at -0.35 eV against the free molecule in rev-vdW-DF2. So no clear barrier over the gas was seen, but the potential may hide one further in.", "rates": {"about": "By transition-state theory, at kT/h over the highest in free energy of the top and the two sides, with no tunnelling, diffusion or count of equivalent paths. Where two fragments meet, a constant is per site, and is to be multiplied by both coverages. The adsorbate's atoms vibrate harmonically on a rigid slab, with imaginary modes and those under 50 cm⁻¹ raised to that, which understates the entropy of what is loosely bound. They leave out the layer's own vibrations and the entropy of its arrangements. The products apart have no energy here, so no rise to them is counted.", "°C": [200, 300, 400], "forward": {"rev-vdW-DF2_zero_point_change_to_the_top_eV": -0.02, "rev-vdW-DF2_prefactor_over_the_top_at_300_°C_per_s": "1.5e+12", "log10_rate_constant_per_s": {"rev-vdW-DF2": [10.2, 10.5, 10.8], "r²SCAN+rVV10": [10.2, 10.6, 10.8], "optB88-vdW": [10.0, 10.3, 10.6], "RPBE": [9.9, 10.3, 10.6], "range": [0.3, 0.3, 0.2], "range_without_RPBE": [0.2, 0.3, 0.2]}}, "from_the_gas": {"about": "Of an ideal gas that is trapped at every collision, and then either leaves or takes this step, on 15 sites a nm². It assumes a free way to where the path begins, which may be a ready hole in the layer, so the real chance may be orders of magnitude lower.", "collisions_per_site_and_s_at_10_Pa": [7600.0, 6900.0, 6300.0], "log10_chance_per_collision_if_the_way_in_is_free": {"rev-vdW-DF2": [-0.1, -0.9, -1.7], "r²SCAN+rVV10": [-0.2, -1.0, -1.8], "optB88-vdW": [0.0, -0.4, -1.2], "RPBE": [-19.9, -17.6, -16.0], "range": [19.9, 17.2, 14.8], "range_without_RPBE": [0.2, 0.6, 0.6]}}}, "in_rev-vdW-DF2": {"apart": {"Al(C2H5)3*": "Al to 2 Al and 2 Co; C to 1 Co"}, "along_the_path": {"before": {"eV_against_the_top_on_the_structures_mesh": -0.09, "parting_Al1–C2_Å": 2.38, "bonded": "Al to 2 Al and 2 Co; C to 1 Co; H to 1 Co"}, "top": {"eV_against_the_top_on_the_structures_mesh": 0.0, "parting_Al1–C2_Å": 2.62, "bonded": "Al to 2 Al and 2 Co; C to 1 Co; H to 1 Co"}, "after": {"eV_against_the_top_on_the_structures_mesh": -0.14, "parting_Al1–C2_Å": 3.76, "bonded": "Al to 1 Co; C to 1 Co; H to 1 Co; Al to a spectator's Cl"}}, "at_the_top": {"bonds_to_the_slab_Å": {"Al1–Co(s)": [2.51, 2.75], "Al1–Al(s)": [2.81, 3.06], "C2–Co(s)": [2.07], "H8–Co(s)": [1.74]}, "own_bonds_Å": {"C2–C5": 1.53, "C5–H8": 1.16, "Al1–C9": 2.0, "C9–C12": 1.54, "Al1–C16": 2.03, "C16–C19": 1.54}, "bader_charge_e": 0.23, "bader_charges_e": {"Al1": 1.95, "C2": -0.27, "C5": -0.02, "C9": -0.65, "C12": 0.03, "C16": -0.64, "C19": 0.03}, "work_function_eV": {"the_layer_alone": 4.84, "with_it": 4.77}, "wavenumbers_cm-1": "23 45 77 85 99 114 120 133 143 151 169 203 231 240 247 268 307 372 456 502 540 575 593 604 891 894 903 932 943 969 977 978 981 1158 1165 1170 1211 1215 1253 1292 1356 1360 1380 1384 1388 1393 1439 1445 1447 1453 1526 2359 2822 2888 2896 2913 2918 2920 2938 2945 2965 2970 2971 2988 2991 3002", "to_the_nearest_spectators_Å": ["H11–Cl(l) 2.61", "H4–Cl(l) 2.74", "H18–Cl(l) 2.87"], "structure_Å": "Al1 0.00 0.00 2.13; C2 -1.15 -2.35 2.01; H3 -1.26 -1.52 2.75; H4 -0.26 -2.90 2.35; C5 -2.38 -3.21 2.31; H6 -3.30 -2.62 2.43; H7 -2.25 -3.80 3.24; H8 -2.60 -4.10 1.60; C9 1.45 -0.61 3.36; H10 2.04 0.30 3.56; H11 2.15 -1.30 2.88; C12 0.96 -1.21 4.69; H13 1.80 -1.40 5.38; H14 0.26 -0.55 5.21; H15 0.45 -2.17 4.54; C16 -1.50 0.87 3.18; H17 -1.85 0.07 3.87; H18 -2.40 1.13 2.59; C19 -1.07 2.08 4.01; H20 -0.16 1.88 4.59; H21 -0.87 2.96 3.38; H22 -1.86 2.37 4.73; Al(s) 1.53 -1.50 -0.05; Al(s) -1.69 0.77 0.02; Co(s) -0.91 -1.61 0.09; Co(s) 0.74 0.73 -0.15; Co(s) -2.48 -3.81 -0.11; Cl(l) 3.70 -3.05 1.71; Cl(l) -0.07 -5.59 1.89; Cl(l) -5.17 0.73 1.95"}}, "notes": ["On the clean face's lowest proposed path DFT found no saddle, as it only falls towards the products, so there is no top to compare.", "In RPBE the reactant lies above the free molecule at this structure, so barriers and rates from that state mean little there."], "doubts": ["Some of these results are doubtful; see the notes after them."], "notes_on_the_results": {"doubts": ["In rev-vdW-DF2 1 of 7 starts of Al(C2H5)3* didn't stay as they were. The lowest of those became Al(C2H5)2* + C2H5*, 0.31 eV above the given state, which may be short-lived.", "On PET-MAD 16 of 56 starts of Al(C2H5)3* broke up, so it may split where it reaches the slab, as most of those starts put it in a ready hole in the layer. Its state is only the lowest that stayed whole.", "In rev-vdW-DF2 4 of 5 starts of Al(C2H5)3* on the clean face didn't stay as they were. The lowest of those became Al(C2H5)2* + C2H5*, 0.38 eV below the given state, which may be short-lived.", "On a rigid slab the saddle has no imaginary mode, so its lowest one is left out of the rates."]}, "run_times": ["a search for a fragment's layers with the learned potential PET-MAD (80 atoms): 1,915 s on 16 vCPUs (AMD EPYC).", "anneals by molecular dynamics, and relaxations with a learned potential, and not DFT (68 atoms): 101 s on one shared H100.", "relaxations with a learned potential, and not DFT (68 atoms): 1 s on one shared H100.", "rev-vdW-DF2 relaxation of a slab in our DFT code, 5 runs (68 atoms): 36 to 105 s each on 16 vCPUs (AMD EPYC, Intel Xeon).", "rev-vdW-DF2 single point on a slab in our DFT code, with a search for lower electronic states, 4 runs (68 to 90 atoms): 23 to 838 s each on 16 vCPUs (AMD EPYC, Intel Xeon).", "a search for a fragment's poses with the learned potential PET-MAD (86 atoms): 1,463 s on 16 vCPUs (AMD EPYC).", "a search for a step's saddles with the learned potential PET-MAD, 2 runs (86 to 90 atoms): 1,149 to 1,179 s each on 16 vCPUs (AMD EPYC).", "a search for a fragment's poses among spectators with the learned potential PET-MAD (90 atoms): 917 s on 16 vCPUs (AMD EPYC).", "rev-vdW-DF2 search for a saddle and its ends in our DFT code, with the learned potential PET-MAD choosing the steps (90 atoms): 898 s on 16 vCPUs (Intel Xeon).", "r²SCAN+rVV10 single point on a slab in our DFT code, with a search for lower electronic states, 2 runs (68 to 90 atoms): 157 to 253 s each on 16 vCPUs (Intel Xeon).", "optB88-vdW single point on a slab in our DFT code, with a search for lower electronic states, 2 runs (68 to 90 atoms): 58 to 91 s each on 16 vCPUs (Intel Xeon).", "RPBE single point on a slab in our DFT code, with a search for lower electronic states, 2 runs (68 to 90 atoms): 22 to 28 s each on 16 vCPUs (AMD EPYC).", "rev-vdW-DF2 force constants of an adsorbate by finite differences in our DFT code, 4 runs (90 atoms): 297 to 385 s each on 16 vCPUs (AMD EPYC, Intel Xeon)."]}